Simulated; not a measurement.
{"formula": "Nb2O2(Se2O5)(SeO3)2", "space_group": "Pc", "property": "surface energy and band edges", "of": {"face": "(1 0 0)", "terminations": ["half a plane of O, with O at 0.62 Å and Se at 1.42 Å beneath it as cut", "half a plane of O, with NbO2 at 1.91 Å beneath it as cut"]}, "method": {"name": "r²SCAN on a slab", "program": "dft"}, "notes": ["The cut leaves half of one plane on each side, and a face that ends in a whole plane can have very different values.", "The cut breaks 2.0 Nb–O (1.98 Å) and 2.0 Se–O (1.75 Å) bonds per nm², for the two new faces together.", "The slab's two sides differ, so its energy and stress are their means, and any pair of numbers is in the order of the terminations.", "The slab is bare and stoichiometric. A learned potential (PET-OMat) chose its cut.", "The remaining notes are on the crystal's structure and ground state.", "The gap in r²SCAN is typically 20 to 30% too narrow, by our tests."], "caution": "Some of these results are doubtful; see the notes after them.", "values": {"mean_surface_energy_J_per_m2": null, "ionisation_energy_eV": null, "electron_affinity_eV": null}, "structure": {"cell": {"a": 11.461, "b": 6.724, "c": 7.59, "beta": 108.95}, "sites": [["Nb", "2a", 0, 0.0043, 0], ["Nb", "2a", 0.3496, 0.4932, 0.8893], ["Se", "2a", 0.0126, 0.4442, 0.7393], ["Se", "2a", 0.336, 0.0567, 0.1524], ["Se", "2a", 0.6613, 0.4824, 0.4333], ["Se", "2a", 0.6739, 0.0709, 0.7794], ["O", "2a", 0.0034, 0.0781, 0.2282], ["O", "2a", 0.011, 0.2871, 0.5592], ["O", "2a", 0.168, 0.4784, 0.8323], ["O", "2a", 0.1828, 0.0144, 0.0538], ["O", "2a", 0.3327, 0.2156, 0.3279], ["O", "2a", 0.3552, 0.4212, 0.6647], ["O", "2a", 0.3595, 0.2133, 0.9899], ["O", "2a", 0.5305, 0.4727, 0.5034], ["O", "2a", 0.5879, 0.0995, 0.3288], ["O", "2a", 0.6775, 0.246, 0.964], ["O", "2a", 0.7669, 0.4157, 0.626], ["O", "2a", 0.8205, 0.0212, 0.3891], ["O", "2a", 0.9921, 0.287, 0.9028]], "relaxed_in": "r²SCAN", "starting_structure": "a calculated one from the Materials Project", "slab": {"atoms": 76, "thickness_A": 21.7, "surface_cell": {"a": 6.72, "b": 7.59, "gamma": 90.0}}}, "ground_state": {"method": "r²SCAN", "program": "dft", "energy_above_hull_meV_per_atom": 0, "magnetic_order": "none"}, "notes_on_the_results": {"notes": ["As cut, the slab has an electric field inside, from a polar cut or from charge that passes between its sides, and it wasn't relaxed. Another termination of this face needn't have one. Such a field tilts a slab's levels, and makes its energy depend on its thickness. So its figures are unreliable, and none is given as a value."], "on_the_method": {"known_error": "None applies, since it gives no value."}}, "run_times": {"this_property": ["The learned potential PET-OMat, first guess at the structure, which DFT may not use (38 atoms): 14 s on 4 vCPUs (AMD EPYC).", "The learned potential PET-OMat, screening and relaxations of candidate slabs, 6 runs: from 3.7 min (at most 128 atoms, 1 face) to 14 min (at most 128 atoms, 13 faces) on 16 vCPUs, summing to 40 min.", "r²SCAN single point, 21 runs: from 10 s (38 atoms, 30 k-points) to 19 min (190 atoms, 30 k-points, cell with vacuum) on 16 vCPUs, summing to 70 min.", "r²SCAN single point (38 atoms, 20 k-points): 46 s on 4 vCPUs (Intel Xeon).", "r²SCAN relaxation in a fixed cell, 3 runs (6 k-points, cell with vacuum): from 49 s (76 atoms, 13 steps) to 4.7 min (114 atoms, 12 steps) on 16 vCPUs, summing to 6.8 min.", "r²SCAN single point with band energies (114 atoms, 6 k-points, bands at 17 k-points, cell with vacuum): 86 s on 16 vCPUs (AMD EPYC).", "r²SCAN single point with band energies, 2 runs (38 atoms, bands at 1 k-point): 21 s (12 k-points) and 26 s (18 k-points) on 4 vCPUs (Intel Xeon).", "HSE06 single point with band energies (38 atoms, 18 k-points, bands at 1 k-point): 77 s on 16 vCPUs (Intel Xeon).", "Together these used 32 vCPU-hours.", "These runs were for 7 cuts of its faces together."]}}